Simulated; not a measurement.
{"material": "amorphous Y₀.₈Sc₀.₂O₀.₉₁N₀.₃₉ on 4H-SiC", "family": "amorphous insulators on GaN and silicon carbide", "design": {"channel": "4H-SiC", "host": "Y", "guest": "Sc", "share": 0.2, "nitrogen": 0.3}, "what": "band alignment of amorphous Y₀.₈Sc₀.₂O₀.₉₁N₀.₃₉ on 4H-SiC(0001)", "method": "The line-up is the mean of 10 stacks in r²SCAN, and the insulator's edges are the median of 6 vibrating cells in dielectric-dependent PBE0. All were quenched with the learned potential PET-MAD. The channel's edges are HSE06's, with spin–orbit coupling. The code is our DFT code, but for the channel's lattice and spin–orbit shift and the permittivity, which are VASP's. The interfaces are abrupt, with no interlayer. A stack has a gap if r²SCAN gives it over 0.3 eV at its one k-point. The others are averaged in, and the barriers are unsound if they are the majority. The optical permittivity is from r²SCAN in VASP.", "check_against_measurements": {"summary": "Barriers for holes were compared with 18 photoemission values from three groups, mostly of simple oxides on GaN. A change of insulator within one group's values was 0.63 eV off, against 1.03 eV for predicting no change, but among the metal oxides alone it was hardly better than predicting no change. Barriers for electrons failed the same check (1.6 eV off, no better than no change), and oxynitrides, the interface's own dipole and the other properties are unchecked.", "properties": {"barrier for holes": {"bar": "missed, with an error in a change of 0.63 eV, where 0.5 was allowed and predicting no change gives 1.03", "least_change_taken_as_resolved": "0.65 eV"}}, "failed": {"barrier for electrons": "an error in a change of 1.63 eV, against a bar of 0.50 and 1.60 for predicting no change"}}, "known_limit": "Against 12 measured cases on GaN and SiC, ten of this method's conduction edges were within about 0.8 eV, as often high as low. MgO's was about 3 eV too low, and that of an oxide of Al and Ti 1.5 eV too high. So a change in the barrier for electrons between insulators was no better than predicting none.", "caveats": ["By our own rule, a cell is partly crystallised if its cations' strongest Bragg peak is over half a perfect crystal's. Glassy ones have 0.15 to 0.4 of it, and some lie between.", "The hybrid's gaps of these glasses can miss those of real films by about 2 eV either way. Silica's is 9.9 eV against a measured 8.9 (Afanas'ev and Stesmans, 2000), and MgO's barriers on GaN are 2.3 eV for holes and 0.1 for electrons, against a measured 1.2 and 2.8 (Supardan and colleagues, 2019)."], "percent_of_stacks_with_a_gap": 80.0, "channel_gap_ev": 3.137, "values": {"electron_barrier_ev": -0.14, "hole_barrier_ev": 0.574, "insulator_gap_ev": 3.571, "density_g_cm3": 4.693, "optical_permittivity": 4.667}, "standard_errors_of_sampling": {"electron_barrier_ev": 0.243, "hole_barrier_ev": 0.21, "insulator_gap_ev": 0.121, "density_g_cm3": 0.053, "optical_permittivity": 0.052}, "partly_crystallised_but_counted_with_the_rest": {"stacks": "1 of 10", "cells_of_the_glass": "0 of 6"}, "definitions": "The barrier for holes is the channel's valence edge less the insulator's, and that for electrons is the insulator's conduction edge less the channel's. By our own rule, the glass's valence edge passes over one filled level for every 20 anions, which in oxides usually puts it 0.2 to 0.7 eV under the highest, and with nitrogen can put it further. Its conduction edge passes over up to as many empty levels that are spread over fewer than ten atoms.", "run_times": ["r²SCAN and HSE06 on the channel's crystal in our DFT code (8 atoms): 8 s on 16 vCPUs (Intel Xeon).", "melt, quench and vibrations of the glass with PET-MAD, 6 runs (104 atoms): 663 to 1,874 s each on 4 vCPUs (AMD EPYC, Intel Xeon).", "r²SCAN relaxation of the glass in our DFT code, 6 runs (104 atoms): 215 to 1,528 s each on 16 vCPUs (Intel Xeon).", "levels of the glass in our DFT code, once with HSE06 and twice with dielectric-dependent PBE0, 6 runs (104 atoms): 352 to 509 s each on 16 vCPUs (Intel Xeon).", "melt and quench of the insulator on the channel with PET-MAD, 10 runs (273 atoms): 1,063 to 1,274 s each on 16 vCPUs (AMD EPYC, Intel Xeon).", "r²SCAN relaxation of the stack in our DFT code, 10 runs (369 atoms): 383 to 581 s each on 16 vCPUs (Intel Xeon)."]}